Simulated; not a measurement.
{"formula": "AgNi(SO4)2", "space_group": "P-1", "property": "electric field gradients and quadrupole couplings", "method": {"name": "r²SCAN+U (U = 2.4 eV on Ni)", "program": "our DFT code", "known_error": "In our tests on 74 crystals, none a known magnet or with a U, 83 quadrupole couplings lay typically 10% from the measured ones, but small ones can be far off, and in four salts with nearly degenerate d orbitals Fe's Mössbauer splittings were mostly 1.6 to 3 times too large."}, "notes": ["The gradients are for atoms at rest. Vzz is the tensor's principal value of largest size. A coupling is the size of eQVzz/h, for the isotope's tabulated quadrupole moment Q (Stone, IAEA, INDC(NDS)-0833, 2021). A site's number counts its element's sites in the structure's order.", "The gradient at Ni is less sure than the known error says. In our repeats of gradients over 0.3 × 10²¹ V/m² that passed our other checks, our DFT code's and VASP's sizes differed by over a quarter at 17 of 48 sites of Ni and 12 of 44 of Ir, against 4% of all others.", "The gradients are those of the magnetic state, whose order, uneven filling of the orbitals or slight distortion can give a site a gradient or an asymmetry that the structure's symmetry forbids. Where it makes a site's atoms differ, the largest is given. An NQR line leaves out the hyperfine field of that order, which would split it.", "The remaining notes are on the crystal's structure and ground state.", "In our tests on oxides of divalent Mn or Ni, the gap in r²SCAN with a U was mostly too narrow, by up to 1.8 eV.", "r²SCAN+U can choose the wrong magnetic order, or give one to a crystal that really has none."], "caution": "Some of these results are doubtful; see the notes after them.", "values": {"sites": {"Ag": {"Vzz_1e21_V_per_m2": 4.44, "asymmetry": 0.98}, "Ni": {"Vzz_1e21_V_per_m2": -2.42, "asymmetry": 0.43, "isotope": "61Ni", "quadrupole_coupling_size_MHz": 9.46, "highest_NQR_line_MHz": 4.87}, "S1": {"Vzz_1e21_V_per_m2": 2.12, "asymmetry": 0.69, "isotope": "33S", "quadrupole_coupling_size_MHz": 3.56, "highest_NQR_line_MHz": 1.92}, "S2": {"Vzz_1e21_V_per_m2": -1.23, "asymmetry": 0.28, "isotope": "33S", "quadrupole_coupling_size_MHz": 2.06, "highest_NQR_line_MHz": 1.04}, "O1": {"Vzz_1e21_V_per_m2": 12.8, "asymmetry": 0.6, "Vzz_axis": "towards a neighbouring S", "isotope": "17O", "quadrupole_coupling_size_MHz": 7.94, "highest_NQR_line_MHz": 2.25}, "O2": {"Vzz_1e21_V_per_m2": 14.1, "asymmetry": 0.24, "Vzz_axis": "towards a neighbouring S", "isotope": "17O", "quadrupole_coupling_size_MHz": 8.71, "highest_NQR_line_MHz": 2.58}, "O3": {"Vzz_1e21_V_per_m2": 12.7, "asymmetry": 0.68, "Vzz_axis": "towards a neighbouring S", "isotope": "17O", "quadrupole_coupling_size_MHz": 7.84, "highest_NQR_line_MHz": 2.19}, "O4": {"Vzz_1e21_V_per_m2": -13.5, "asymmetry": 0.59, "Vzz_axis": "at 87° to its shortest bond (to S)", "isotope": "17O", "quadrupole_coupling_size_MHz": 8.37, "highest_NQR_line_MHz": 2.37}, "O5": {"Vzz_1e21_V_per_m2": 14.1, "asymmetry": 0.27, "Vzz_axis": "towards a neighbouring S", "isotope": "17O", "quadrupole_coupling_size_MHz": 8.71, "highest_NQR_line_MHz": 2.58}, "O6": {"Vzz_1e21_V_per_m2": -12.8, "asymmetry": 1.0, "isotope": "17O", "quadrupole_coupling_size_MHz": 7.92, "highest_NQR_line_MHz": 2.1}, "O7": {"Vzz_1e21_V_per_m2": 13.4, "asymmetry": 0.06, "Vzz_axis": "towards a neighbouring S", "isotope": "17O", "quadrupole_coupling_size_MHz": 8.27, "highest_NQR_line_MHz": 2.48}, "O8": {"Vzz_1e21_V_per_m2": 14.0, "asymmetry": 0.28, "Vzz_axis": "towards a neighbouring S", "isotope": "17O", "quadrupole_coupling_size_MHz": 8.68, "highest_NQR_line_MHz": 2.56}}}, "structure": {"cell": {"a": 4.805, "b": 8.268, "c": 8.412, "alpha": 114.94, "beta": 96.77, "gamma": 91.2}, "sites": [["Ag", "2i", 0.1608, 0.2052, 0.0074], ["Ni", "2i", 0.2219, 0.7236, 0.4522], ["S", "2i", 0.2369, 0.028, 0.306], ["S", "2i", 0.3283, 0.5335, 0.742], ["O", "2i", 0.0239, 0.4976, 0.745], ["O", "2i", 0.0943, 0.1877, 0.3985], ["O", "2i", 0.0984, 0.8644, 0.3033], ["O", "2i", 0.1979, 0.9889, 0.1095], ["O", "2i", 0.3696, 0.6192, 0.6258], ["O", "2i", 0.4392, 0.6613, 0.9298], ["O", "2i", 0.4616, 0.9509, 0.6339], ["O", "2i", 0.47, 0.3676, 0.6956]], "relaxed_in": "r²SCAN+U (U = 2.4 eV on Ni)", "starting_structure": "a calculated one from the Alexandria database"}, "ground_state": {"method": "r²SCAN+U", "program": "our DFT code", "energy_above_hull_meV_per_atom": 44, "magnetic_order": "antiferromagnetic"}, "notes_on_the_results": {"notes": ["By Löwdin's projections, O2's p orbital along the axis of Vzz holds 1.47 electrons, and the two across it 1.79 each on average; O5's p orbital along the axis of Vzz holds 1.48 electrons, and the two across it 1.79 each on average; O8's p orbital along the axis of Vzz holds 1.46 electrons, and the two across it 1.79 each on average. These counts move charge from anions to cations, so they compare only between sites with like neighbours, and to about 0.03 electron. In our tests such counts followed large changes of a gradient, but not always those of about 10%.", "Where the asymmetry is near 1, Vzz's sign and axis say little.", "The remaining notes are on the crystal's structure and ground state.", "The crystal's relaxation began in space group R-3 with 12 atoms in the primitive cell, and didn't keep that symmetry.", "The crystal lies 44 meV per atom above another structure of this formula, one from our own calculations in space group P-1 too but with its atoms arranged differently.", "Against the structure on which the magnetic orders were first compared, the lowest one's relaxation shifts atoms by up to 0.64 Å.", "The electrons with a U may settle in several states, and this is the lowest that a search found in this cell."]}, "run_times": {"this_property": ["Our DFT code, r²SCAN+U single point with electric field gradients (48 atoms, 192 k-points, spin-polarised): 12 min on 16 vCPUs (AMD EPYC).", "Our DFT code, r²SCAN+U single point (48 atoms, 192 k-points, spin-polarised): 3.4 min on 32 vCPUs (AMD EPYC).", "Together these used 5.1 vCPU-hours."]}}